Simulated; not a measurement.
{"material": "amorphous SiO₂/largely crystalline HfO₂ with an oxide layer of 75% In and 25% Ge", "family": "dipole layers between amorphous silica and largely crystalline hafnia", "design": {"dopant": "Ge", "codopant": "In", "share": 75}, "added_cations_1e14_per_cm2": {"Ge": 1.81, "In": 5.44}, "method": "Learned potentials made this structure. NEP89 quenched the two films, and PET-MAD relaxed them, and then, with every mass set to 25 u, melted the middle of the stack at 5000 K, held it at 3200 K for 4.5 ps, cooled it to 1400 K in 9 ps and then to 100 K, and relaxed it. r²SCAN at 500 eV (PAW, Γ point, dipole correction) then relaxed it for up to 12 steps, towards 0.12 eV/Å. Atoms tagged 0 stayed where the potentials put them, and those tagged 2 moved as one body. The undoped stacks' and crystalline oxides' values were calculated beforehand in the DFT code, with the same PAW files. A threshold shift is the vacuum step of a blank, which is the same stack with a layer of HfO₂, less this stack's.", "check_against_measurements": "This method missed its check: for six elements, differences between mean shifts were 0.32 V off, where 0.25 was allowed and predicting no change gives 0.44. That supports a large change's direction, and not its size. The other quantities are unchecked. No measured shift was compared for Ge. No measured shift was compared for In.", "limits": "There is no silicon channel, gate metal or fixed charge, and the layer was put at the interface by hand. The potentials have no explicit long-range electrostatics. PET-MAD's energies favour large dipoles more than r²SCAN's do, so it probably exaggerates differences between layers. The slab's free faces can set its gap. The melt's height is fixed by an assumed volume for each oxide, which the added thickness mostly repeats.", "note": "This is one small glass. Its step scatters from glass to glass by 0.6 to 1.2 V, depending on the layer, so only the mean of many is a prediction. A state's shares are as the DFT code divides it among the atoms, and another division would give other shares.", "zero_of_the_shifts": "The blank only adds HfO₂ to HfO₂, which should shift nothing, yet its vacuum step lies 0.26 ± 0.05 V from that of the stack with no layer, for an unknown cause. So the zero of these shifts is unsure by about that much, and those from the blank were mostly more negative than the measured ones. This layer's mean shift is negative from the blank and positive from the stack with no layer, so the calculation doesn't show which way it moves a threshold.", "threshold_shift_of_all_cells_V": {"mean": -0.143, "standard_error": 0.076, "cells": 127, "mean_from_the_stack_with_no_layer": 0.118}, "r2SCAN": {"vacuum_step_hafnia_less_silica_eV": -0.518, "slab_gap_eV": 2.993, "highest_filled_state_shares": {"O": 0.95, "Si": 0.0, "Hf": 0.05, "In": 0.0, "Ge": 0.0}, "lowest_empty_state_shares": {"O": 0.57, "Si": 0.04, "Hf": 0.02, "In": 0.35, "Ge": 0.01}, "threshold_shift_V": -1.053, "largest_force_left_eV_per_angstrom": 0.105, "dopants": {"Ge": {"effective_coordination_number": 3.98, "oxygen_bond_angstrom": 1.758, "share_of_its_oxygens_on_Si": 0.12, "share_of_its_oxygens_on_Hf": 0.62}, "In": {"effective_coordination_number": 4.67, "oxygen_bond_angstrom": 2.112, "share_of_its_oxygens_on_Si": 0.4, "share_of_its_oxygens_on_Hf": 0.45}}, "Si_O_Si_bridges": 43, "oxygens_on_one_Si": 10, "O_O_bonds": 0}, "structure_from_the_learned_potentials": {"cell_angstrom": [10.5, 10.5, 29.0], "elements": "O Si Si O O Si Si O O Si O O O O O O Si Si O O O O O Si O O O O O Si O O Si Si Si O O O O O Si O Si O O Si O Si O O O O O O Si Si Si O Si O Si O O O O O Si Si Si O O O O O O O Hf O O Hf Hf O Hf O Hf O O Hf O O O Hf O O Hf O Hf O O Hf O O O O Hf O O O Hf Hf O O O Hf O Hf O Hf O O O Hf O Hf O Hf O O O Hf O O Hf O O Hf O Hf O O O Hf O O O O In O O In In O Ge O Ge O O In In O O In O O O", "tags": "011101101001001000001100111100000101100011010011010001100011010011011000122121121211212112122221111211222212211222212111211221121211122122112122111111111111111111111", "positions_angstrom": [[3.617, 1.126, 7.425], [0.082, 1.615, 11.678], [7.992, 0.561, 11.75], [7.831, 0.839, 10.16], [2.63, 7.328, 5.599], [8.413, 8.118, 12.264], [2.743, 2.549, 11.518], [6.095, 4.151, 5.836], [8.413, 8.784, 15.377], [1.507, 3.139, 6.221], [9.418, 0.23, 6.052], [2.155, 8.238, 10.194], [2.141, 4.634, 5.982], [0.182, 6.115, 6.044], [6.132, 3.284, 10.271], [10.441, 2.784, 5.889], [6.279, 2.517, 6.026], [1.749, 6.162, 6.375], [7.219, 9.412, 6.904], [8.988, 1.961, 7.975], [4.549, 8.149, 11.189], [9.059, 1.815, 12.252], [2.459, 2.173, 5.325], [8.832, 9.543, 7.005], [9.378, 7.286, 13.316], [2.556, 6.924, 12.571], [8.636, 7.368, 10.854], [2.814, 9.454, 12.671], [9.32, 8.074, 6.609], [2.61, 7.685, 8.694], [4.846, 8.746, 6.365], [6.202, 2.205, 7.625], [6.778, 5.261, 6.826], [1.187, 1.096, 16.198], [9.443, 6.507, 6.98], [10.411, 1.22, 10.126], [6.812, 4.27, 12.498], [1.699, 2.822, 7.816], [9.465, 6.393, 8.612], [7.808, 2.2, 5.574], [2.232, 0.314, 13.311], [6.933, 8.193, 12.858], [3.26, 8.761, 6.142], [0.3, 5.72, 10.797], [5.09, 1.649, 5.309], [9.194, 1.832, 6.35], [2.896, 1.872, 10.046], [2.98, 8.193, 11.64], [9.324, 9.931, 8.504], [8.368, 4.798, 10.442], [3.969, 6.852, 9.008], [2.619, 8.9, 7.62], [6.53, 4.688, 8.326], [0.784, 0.507, 12.595], [6.836, 4.648, 10.921], [3.077, 2.262, 8.452], [6.088, 8.315, 7.272], [6.265, 6.781, 6.781], [9.365, 6.069, 10.193], [3.389, 3.987, 11.89], [3.602, 1.123, 5.794], [3.176, 1.528, 12.705], [8.343, 5.433, 6.481], [1.749, 6.509, 7.982], [8.837, 9.699, 11.997], [1.701, 0.935, 17.795], [5.746, 3.326, 8.703], [9.132, 0.883, 9.175], [5.216, 7.319, 9.955], [5.972, 8.356, 8.904], [3.092, 10.142, 5.292], [4.138, 3.494, 8.552], [9.459, 2.494, 19.609], [0.229, 8.012, 21.685], [0.278, 9.763, 23.64], [6.824, 9.813, 20.059], [1.643, 9.761, 22.165], [4.713, 5.686, 14.422], [7.588, 0.719, 15.315], [6.892, 2.754, 22.183], [0.193, 7.905, 19.446], [5.481, 1.009, 21.695], [5.575, 4.639, 19.548], [6.665, 2.868, 19.99], [9.484, 4.506, 23.275], [9.461, 6.163, 19.696], [8.336, 9.759, 23.705], [10.456, 4.41, 19.464], [3.699, 4.264, 19.06], [8.004, 4.504, 21.896], [1.56, 7.725, 18.114], [6.892, 6.256, 22.183], [3.079, 9.759, 23.699], [8.338, 6.259, 23.705], [1.643, 2.76, 22.162], [4.264, 2.252, 17.372], [5.628, 8.205, 19.351], [1.395, 4.648, 17.864], [6.539, 7.543, 17.74], [6.895, 9.756, 22.179], [9.351, 0.018, 18.898], [1.2, 9.679, 20.077], [5.522, 2.755, 23.656], [5.477, 4.504, 21.697], [1.642, 6.261, 22.165], [2.758, 8.012, 21.881], [6.858, 6.264, 19.983], [8.007, 8.007, 21.892], [9.482, 8.008, 23.275], [2.617, 2.911, 18.016], [9.358, 4.612, 17.673], [5.478, 8.0, 21.696], [8.337, 2.754, 23.708], [9.484, 1.008, 23.274], [5.523, 6.253, 23.656], [2.759, 6.21, 18.505], [0.227, 4.51, 21.683], [0.479, 0.96, 19.549], [10.218, 0.472, 16.222], [9.156, 8.108, 17.993], [0.279, 2.761, 23.64], [0.094, 4.474, 15.949], [4.434, 9.132, 17.991], [4.225, 4.509, 23.277], [5.522, 9.757, 23.646], [5.744, 6.171, 16.121], [7.801, 6.149, 15.798], [2.761, 1.009, 21.879], [6.382, 4.942, 17.724], [4.226, 8.008, 23.277], [1.389, 6.126, 20.088], [4.374, 6.638, 19.58], [7.718, 1.174, 19.581], [2.756, 4.513, 21.881], [0.278, 6.259, 23.641], [8.659, 10.041, 16.933], [0.232, 1.014, 21.683], [4.227, 1.008, 23.276], [1.339, 2.732, 16.205], [7.16, 0.776, 17.752], [8.009, 1.007, 21.888], [8.116, 6.264, 18.169], [3.08, 2.76, 23.692], [3.08, 6.262, 23.696], [1.106, 2.909, 11.727], [1.543, 2.747, 19.863], [2.809, 6.619, 14.82], [3.778, 6.135, 16.766], [2.744, 8.514, 15.54], [4.941, 4.018, 13.335], [7.835, 2.506, 14.044], [5.493, 8.06, 15.434], [4.231, 9.052, 16.244], [2.022, 0.536, 14.906], [9.028, 7.177, 15.047], [4.836, 10.481, 15.347], [1.606, 4.95, 14.388], [5.799, 1.573, 16.309], [6.536, 9.642, 14.248], [10.468, 6.504, 15.726], [5.973, 3.031, 14.822], [1.358, 5.2, 12.375], [9.393, 3.595, 14.746], [6.767, 0.807, 12.737], [5.987, 6.028, 10.578]]}, "structure_after_r2SCAN": {"cell_angstrom": [10.5, 10.5, 29.0], "elements": "O Si Si O O Si Si O O Si O O O O O O Si Si O O O O O Si O O O O O Si O O Si Si Si O O O O O Si O Si O O Si O Si O O O O O O Si Si Si O Si O Si O O O O O Si Si Si O O O O O O O Hf O O Hf Hf O Hf O Hf O O Hf O O O Hf O O Hf O Hf O O Hf O O O O Hf O O O Hf Hf O O O Hf O Hf O Hf O O O Hf O Hf O Hf O O O Hf O O Hf O O Hf O Hf O O O Hf O O O O In O O In In O Ge O Ge O O In In O O In O O O", "tags": "011101101001001000001100111100000101100011010011010001100011010011011000122121121211212112122221111211222212211222212111211221121211122122112122111111111111111111111", "positions_angstrom": [[3.617, 1.126, 7.425], [0.034, 1.642, 11.648], [7.919, 0.642, 11.664], [7.779, 0.903, 10.074], [2.63, 7.328, 5.599], [8.352, 8.202, 12.139], [2.687, 2.598, 11.467], [6.095, 4.151, 5.836], [8.38, 8.953, 15.171], [1.507, 3.139, 6.221], [9.418, 0.23, 6.052], [2.137, 8.291, 10.151], [2.141, 4.634, 5.982], [0.182, 6.115, 6.044], [6.135, 3.295, 10.267], [10.441, 2.784, 5.889], [6.279, 2.517, 6.026], [1.749, 6.162, 6.375], [7.219, 9.412, 6.904], [8.988, 1.961, 7.975], [4.523, 8.171, 11.165], [9.004, 1.864, 12.188], [2.459, 2.173, 5.325], [8.832, 9.543, 7.005], [9.344, 7.389, 13.164], [2.471, 7.011, 12.501], [8.584, 7.426, 10.746], [2.821, 9.556, 12.577], [9.32, 8.074, 6.609], [2.61, 7.685, 8.694], [4.846, 8.746, 6.365], [6.202, 2.205, 7.625], [6.778, 5.261, 6.826], [1.087, 1.25, 16.055], [9.443, 6.507, 6.98], [10.388, 1.212, 10.107], [6.784, 4.295, 12.476], [1.699, 2.822, 7.816], [9.465, 6.393, 8.612], [7.808, 2.2, 5.574], [2.214, 0.382, 13.262], [6.868, 8.263, 12.716], [3.26, 8.761, 6.142], [0.287, 5.772, 10.754], [5.09, 1.649, 5.309], [9.194, 1.832, 6.35], [2.872, 1.866, 10.029], [2.953, 8.264, 11.592], [9.324, 9.931, 8.504], [8.364, 4.824, 10.45], [3.969, 6.852, 9.008], [2.619, 8.9, 7.62], [6.53, 4.688, 8.326], [0.75, 0.55, 12.566], [6.829, 4.668, 10.904], [3.077, 2.262, 8.452], [6.088, 8.315, 7.272], [6.265, 6.781, 6.781], [9.342, 6.104, 10.183], [3.323, 4.052, 11.792], [3.602, 1.123, 5.794], [3.136, 1.62, 12.675], [8.343, 5.433, 6.481], [1.749, 6.509, 7.982], [8.77, 9.782, 11.893], [1.595, 1.114, 17.636], [5.746, 3.326, 8.703], [9.117, 0.882, 9.16], [5.208, 7.332, 9.956], [5.972, 8.356, 8.904], [3.092, 10.142, 5.292], [4.138, 3.494, 8.552], [9.343, 2.715, 19.393], [0.109, 8.236, 21.453], [0.158, 9.988, 23.408], [6.712, 10.018, 19.832], [1.524, 9.986, 21.933], [4.653, 5.838, 14.232], [7.486, 0.846, 15.136], [6.772, 2.979, 21.951], [0.12, 8.115, 19.217], [5.361, 1.234, 21.463], [5.461, 4.859, 19.336], [6.548, 3.09, 19.755], [9.364, 4.73, 23.043], [9.366, 6.374, 19.485], [8.216, 9.984, 23.473], [10.353, 4.613, 19.26], [3.591, 4.455, 18.858], [7.884, 4.729, 21.665], [1.493, 7.93, 17.893], [6.772, 6.48, 21.951], [2.959, 9.984, 23.467], [8.218, 6.483, 23.473], [1.523, 2.985, 21.93], [4.129, 2.455, 17.128], [5.533, 8.41, 19.139], [1.307, 4.839, 17.642], [6.468, 7.769, 17.526], [6.776, 9.981, 21.947], [9.223, 0.235, 18.688], [1.082, 9.895, 19.848], [5.402, 2.979, 23.424], [5.357, 4.729, 21.465], [1.522, 6.486, 21.933], [2.638, 8.236, 21.649], [6.758, 6.488, 19.764], [7.887, 8.231, 21.66], [9.362, 8.232, 23.043], [2.512, 3.104, 17.828], [9.264, 4.804, 17.479], [5.358, 8.225, 21.464], [8.217, 2.979, 23.476], [9.364, 1.233, 23.042], [5.403, 6.478, 23.424], [2.667, 6.399, 18.303], [0.107, 4.735, 21.452], [0.348, 1.173, 19.347], [10.114, 0.651, 16.023], [9.091, 8.306, 17.766], [0.16, 2.985, 23.409], [0.008, 4.625, 15.781], [4.345, 9.35, 17.778], [4.105, 4.733, 23.045], [5.402, 9.982, 23.414], [5.687, 6.343, 15.917], [7.748, 6.335, 15.615], [2.641, 1.234, 21.647], [6.306, 5.151, 17.524], [4.106, 8.232, 23.045], [1.289, 6.34, 19.858], [4.287, 6.831, 19.355], [7.591, 1.39, 19.367], [2.637, 4.738, 21.649], [0.158, 6.483, 23.41], [8.556, 10.219, 16.738], [0.112, 1.239, 21.451], [4.107, 1.232, 23.044], [1.215, 2.881, 16.028], [7.037, 0.952, 17.552], [7.889, 1.232, 21.656], [8.028, 6.472, 17.976], [2.96, 2.985, 23.46], [2.96, 6.486, 23.464], [1.051, 2.942, 11.667], [1.421, 2.962, 19.657], [2.732, 6.756, 14.696], [3.728, 6.319, 16.585], [2.643, 8.67, 15.347], [4.855, 4.116, 13.247], [7.751, 2.661, 13.922], [5.388, 8.231, 15.241], [4.12, 9.23, 16.041], [1.988, 0.652, 14.84], [9.004, 7.344, 14.891], [4.72, 10.64, 15.116], [1.607, 5.02, 14.309], [5.67, 1.688, 16.142], [6.454, 9.753, 14.072], [10.453, 6.655, 15.532], [5.897, 3.177, 14.729], [1.338, 5.234, 12.314], [9.325, 3.764, 14.547], [6.656, 0.892, 12.585], [5.972, 6.038, 10.572]]}, "run_times": ["melt and quench of 2 cells with the learned potential PET-MAD, 64 runs (165 atoms): 2,403 to 6,592 s each on 4 vCPUs (AMD EPYC, Intel Xeon).", "r²SCAN relaxation, 128 runs (165 atoms): 144 to 1,420 s each on 16 vCPUs (AMD EPYC, Intel Xeon).", "HSE06 single point, 4 runs (165 atoms): 436 to 690 s each on 16 vCPUs (AMD EPYC, Intel Xeon)."]}